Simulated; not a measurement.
{"formula": "CaSc2Se4", "space_group": "P2/m", "property": "Seebeck coefficient against doping and temperature", "of": {"carriers": "electrons"}, "method": {"name": "Boltzmann equation at a constant relaxation time, on HSE06's bands with spin–orbit coupling, as our own script fitted them to its levels and r²SCAN's", "program": "The DFT code and BoltzTraP2 26.3.1", "known_error": "In our tests on 16 doped crystals with gaps under 1 eV in r²SCAN, it missed 66 measured coefficients by 20 μV/K in the median, and nine in ten by under 70."}, "notes": ["BoltzTraP2 interpolated the bands from 325 k-points that symmetry leaves distinct, and misses further points near the edges by about 1 meV.", "Each mass is that of one parabolic band with as many electrons and the same conductivity or Seebeck coefficient.", "The values without an axis are for grains of all orientations side by side. In so low a symmetry the axes are the conductivity's principal ones, which are found anew at each doping and temperature.", "While one sign of carrier conducts, the coefficient depends on how the relaxation time changes with energy, and not on its length. The second set of values has scattering in proportion to the density of states, which in doped crystals missed measurements by more, nearly always falling short, and sometimes had the wrong sign.", "Doping only moves the Fermi level in the static crystal's bands, which is crude at 10²¹ per cm³. Phonon drag and polarons are left out, and whether the crystal can be so doped or so heated isn't calculated."], "caution": "Some of these results are doubtful; see the notes after them.", "structure": {"cell": {"a": 6.645, "b": 3.921, "c": 7.064, "beta": 107.6}, "sites": [["Ca", "1a", 0, 0, 0], ["Sc", "1f", 0, 0.5, 0.5], ["Sc", "1g", 0.5, 0, 0.5], ["Se", "2m", 0.242, 0, 0.7231], ["Se", "2n", 0.2637, 0.5, 0.2692]], "relaxed_in": "r²SCAN+rVV10", "starting_structure": "a calculated one, made by putting other elements into a structure from the Materials Project or the Crystallography Open Database and relaxing it with the learned potential PET-OMat"}, "values": {"net_doping_per_cm3": [1e+18, 1e+19, 1e+20, 1e+21], "seebeck_coefficient_microvolt_per_K": {"300 K": [-451, -259, -108, -36], "600 K": [-563, -367, -189, -71], "900 K": [-632, -434, -246, -102]}, "seebeck_coefficient_with_scattering_by_density_of_states_microvolt_per_K": {"300 K": [-390, -200, -53, -14], "600 K": [-485, -290, -116, -31], "900 K": [-547, -350, -166, -48]}, "seebeck_coefficient_by_axis_microvolt_per_K": {"best conducting": {"300 K": [-451, -258, -105, -34], "600 K": [-559, -362, -184, -68], "900 K": [-626, -428, -241, -99]}, "second": {"300 K": [-449, -256, -104, -31], "600 K": [-556, -360, -181, -62], "900 K": [-620, -423, -235, -89]}, "third": {"300 K": [-477, -288, -159, -55], "600 K": [-633, -437, -252, -99], "900 K": [-703, -506, -311, -133]}}, "conductivity_over_relaxation_time_1e18_per_ohm_m_s": {"300 K": [0.06, 0.6, 5.7, 46], "600 K": [0.057, 0.56, 5.5, 45], "900 K": [0.053, 0.53, 5.1, 44]}, "conductivity_over_relaxation_time_by_axis_1e18_per_ohm_m_s": {"best conducting": {"300 K": [0.095, 0.94, 8.9, 65], "600 K": [0.087, 0.87, 8.3, 64], "900 K": [0.079, 0.79, 7.6, 62]}, "second": {"300 K": [0.078, 0.77, 7.2, 50], "600 K": [0.07, 0.7, 6.6, 48], "900 K": [0.063, 0.63, 6.0, 46]}, "third": {"300 K": [0.0089, 0.089, 1.1, 23], "600 K": [0.013, 0.13, 1.5, 24], "900 K": [0.016, 0.17, 1.8, 24]}}, "undoped_seebeck_coefficient_microvolt_per_K": {"900 K": -120}, "undoped_seebeck_coefficient_with_scattering_by_density_of_states_microvolt_per_K": {"900 K": 106}, "undoped_seebeck_coefficient_by_axis_microvolt_per_K": {"best conducting": {"900 K": -245}, "second": {"900 K": 30}, "third": {"900 K": -124}}, "undoped_conductivity_over_relaxation_time_1e18_per_ohm_m_s": {"900 K": 0.00086}, "undoped_conductivity_over_relaxation_time_by_axis_1e18_per_ohm_m_s": {"best conducting": {"900 K": 0.0011}, "second": {"900 K": 0.00098}, "third": {"900 K": 0.00044}}, "undoped_carriers_of_each_sign_per_cm3": {"900 K": 8900000000000000.0}, "fermi_level_above_the_conduction_band_bottom_eV": {"300 K": [-0.07, 0.0, 0.1, 0.35], "600 K": [-0.2, -0.08, 0.07, 0.34], "900 K": [-0.36, -0.18, 0.02, 0.32]}, "conductivity_mass_in_electron_masses": {"300 K": [0.47, 0.47, 0.49, 0.62], "600 K": [0.5, 0.5, 0.52, 0.62], "900 K": [0.53, 0.54, 0.55, 0.64]}, "seebeck_mass_in_electron_masses": {"300 K": [0.72, 0.73, 0.85, 1.2], "600 K": [0.86, 0.87, 0.94, 1.2], "900 K": [0.97, 0.98, 1.0, 1.2]}, "highest_power_factor_over_relaxation_time_1e10_W_per_m_K2_s": {"300 K": 7.2, "600 K": 24, "900 K": 46}, "doping_at_that_power_factor_per_cm3": {"300 K": 2e+20, "600 K": 4e+20, "900 K": 7e+20}, "seebeck_coefficient_at_that_power_factor_microvolt_per_K": {"300 K": -74, "600 K": -105, "900 K": -117}, "with_a_coefficient_of_at_least_100_microvolt_per_K": {"highest_power_factor_over_relaxation_time_1e10_W_per_m_K2_s": {"300 K": 6.8}, "doping_at_that_power_factor_per_cm3": {"300 K": 1e+20}, "seebeck_coefficient_at_that_power_factor_microvolt_per_K": {"300 K": -101}}, "gap_of_these_bands_eV": 1.42}, "ground_state": {"method": "r²SCAN+rVV10", "program": "dft", "energy_above_hull_meV_per_atom": 13, "magnetic_order": "none"}, "notes_on_the_results": {"notes": ["The bands are r²SCAN's, corrected by a fit to HSE06's own levels at 43 k-points. Near the edges the fit misses a point that is left out of it by about 2 meV, on average.", "The bands have a gap of 1.42 eV, against a gap of 0.92 eV in r²SCAN with spin–orbit coupling.", "Within 0.3 eV of their bottom, the conduction bands have minima at Γ (one valley) and at the zone-boundary point k = (0.5, 0.5, −0.5) (one valley, 0.10 eV higher). Here k is in the reciprocal axes of the conventional cell. Valleys with a barrier of under 15 meV between them count as one.", "The undoped values hang on the gap, and the coefficient above all on the assumption that electrons and holes have the same relaxation time. At 900 K the two sets disagree even in its sign, so the bands alone don't settle it. At 900 K they hold only for a perfect crystal, since a real one's defects can outnumber so few carriers. At 300 and 600 K the gap is too wide for the sums to give them.", "The highest power factor is sought among the dopings of 10¹⁷ to 10²¹ per cm³ that give the coefficient the carriers' own sign, and leave the Fermi level within 0.5 eV of the gap. At 300 K its coefficient is under 100 μV/K in size, so the carriers' own conduction of heat would leave a poor thermoelectric.", "The remaining notes are on the crystal's structure and ground state.", "Another structure of this formula, one built by analogy with a form of CaSc₂S₄, in space group Pnma, lies 6 meV per atom below the crystal.", "At its size, the gap in r²SCAN+rVV10 is typically 20 to 40% too narrow, by our tests, and can be under half the real one."]}, "run_times": {"this_property": ["r²SCAN single point, 2 runs (7 atoms): 9 s (54 k-points) and 16 s (240 k-points) on 4 vCPUs (AMD EPYC).", "r²SCAN single point with band energies, 2 runs (7 atoms, 54 k-points): 11 s (bands at 5 k-points) and 21 s (bands at 127 k-points) on 4 vCPUs (AMD EPYC).", "r²SCAN+SOC single point with band energies, 5 runs (7 atoms, 54 k-points): from 10 s (bands at 12 k-points) to 23 s (bands at 121 k-points) on 16 vCPUs (AMD EPYC), summing to 89 s.", "r²SCAN+SOC single point with band energies, 2 runs (7 atoms, 54 k-points): 16 s (bands at 4 k-points) and 20 s (bands at 5 k-points) on 4 vCPUs (AMD EPYC).", "Gaussian-process model of a hybrid's correction to the bands, 3 runs: 1 s each on 4 vCPUs (Intel Xeon), summing to 3 s.", "HSE06+SOC single point with band energies, 2 runs (7 atoms, 30 k-points, light settings): 61 s (bands at 13 k-points) and 71 s (bands at 18 k-points) on 16 vCPUs (AMD EPYC).", "BoltzTraP2, band interpolation and Boltzmann transport (7 atoms, 5 bands, 325 irreducible k-points): 4 s on 4 vCPUs (Intel Xeon).", "BoltzTraP2, band interpolation and search for valleys (7 atoms, 5 bands, 325 irreducible k-points): 3 s on 4 vCPUs (Intel Xeon).", "Together these used 66 vCPU-minutes."]}}